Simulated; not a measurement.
{"formula": "RbPaS3", "space_group": "Pm-3m", "property": "self-trapping of a carrier as a small polaron", "of": {"carrier": "hole"}, "method": {"name": "r²SCAN+rVV10 supercell at one k-point, searched from several distortions in PBEsol, with the carrier's self-interaction avoided by taking its energy from an orbital of the distorted, neutral cell and its forces from a run with a twentieth of it", "program": "VASP 6.6.1, with our DFT code for the permittivities", "known_error": "In 34 cases in oxides and halides, of which only three were free holes, it agreed with measurement on whether a carrier traps itself."}, "notes": ["A starting distortion around a single atom was calculated for S, and for no other element.", "The values leave out spin–orbit coupling.", "The remaining notes are on the crystal's structure and ground state.", "Few compounds of Pa have been made, so a missing competing phase is likelier than usual.", "The gap in r²SCAN+rVV10 is typically 20 to 30% too narrow, by our tests.", "With spin–orbit coupling a gap in r²SCAN+rVV10 is usually too narrow, so it needn't be nearer the real one than the gap without."], "structure": {"cell": {"a": 5.238}, "sites": [["Rb", "1a", 0, 0, 0], ["Pa", "1b", 0.5, 0.5, 0.5], ["S", "3c", 0, 0.5, 0.5]], "relaxed_in": "r²SCAN+rVV10", "starting_structure": "a calculated one from the Open Quantum Materials Database"}, "values": {"trapping_energy_eV": 0.0}, "ground_state": {"method": "r²SCAN+rVV10", "program": "our DFT code", "energy_above_hull_meV_per_atom": 0, "magnetic_order": "none"}, "notes_on_the_results": {"notes": ["The supercell has 50 atoms, and its images lie 11.7 Å apart. In that cell, at one mean-value k-point, away from Γ, VASP relaxed two starting distortions with PBEsol, in which none bound the hole, and then the likeliest of them with r²SCAN+rVV10. In r²SCAN+rVV10, at that k-point, the undistorted cell's highest filled orbital is 95% on S, counting only what lies within spheres about the atoms.", "No self-trapped hole was found. From the likeliest starting structure it spread too far to count as localised in both functionals, even when the forces that it exerts on the atoms were artificially increased. So the trapping energy is given as 0. A large polaron, wider than the cell, isn't ruled out."]}, "run_times": {"this_property": ["Our DFT code, r²SCAN single point, 2 runs (5 atoms): 4 s (54 k-points) and 6 s (256 k-points) on 4 vCPUs (AMD EPYC).", "Our DFT code, r²SCAN single point with band energies, 2 runs (5 atoms, 54 k-points): 4 s (bands at 9 k-points) and 6 s (bands at 36 k-points) on 4 vCPUs (AMD EPYC).", "Our DFT code, r²SCAN DFPT Γ-point phonons, permittivity and Born charges with their ground state (5 atoms, 5×5×5 k-mesh, 6×6×6 k-mesh for the field's response in a reduced basis, 10×10×10 k-mesh for the sum of the electric susceptibility): 2.3 min on 4 vCPUs (Intel Xeon).", "pydefect, finite-size charge corrections, 2 runs: 2 to 3 s each on 4 vCPUs (AMD EPYC)."]}}